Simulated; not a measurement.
{"material": "amorphous Si₅₂N₂₅C₂₃ at 2.590 g/cm³", "nominal_atomic_percent": {"C": 23.0, "N": 25.0, "Si": 52.0}, "how_its_cells_were_made": "Learned potentials (NEPs) cooled 6 melts of about 100 atoms (starting temperature 3800 to 4300 K) at 8.7 to 140 K/ps, at the stated density. Of several coolings of each, the amorphous one of lowest energy was annealed by the learned potential PET-MAD. The amorphous ones were 1 from NEP89 and 5 from the NEP fitted to PBEsol. VASP, in r²SCAN+rVV10 without spin, then relaxed each glass's atoms at 0 K. Springs hindered gas molecules from forming while it was hot. The density is an input. So fast a quench leaves far more dangling bonds than a real film has, and the composition may really crystallise or unmix.", "cell": "Number 3 of 6. One cell's values scatter about the glass's.", "atoms_in_the_cell": {"C": 22, "N": 24, "Si": 50}, "structure": {"method": "A learned potential's quench, last relaxed in r²SCAN+rVV10 by our DFT code.", "cubic_cell_side_angstrom": 10.873, "positions_angstrom": {"C": [[0.39, 10.24, 7.4], [7.18, 0.02, 0.12], [1.91, 3.8, 4.06], [9.87, 4.37, 2.97], [6.77, 8.79, 2.39], [8.18, 2.83, 1.05], [5.18, 7.29, 0.74], [2.66, 10.42, 9.52], [8.83, 7.31, 3.99], [6.32, 6.16, 8.1], [5.6, 9.49, 8.35], [8.27, 2.71, 6.99], [9.71, 9.56, 1.83], [5.63, 4.45, 0.02], [10.31, 6.5, 0.94], [4.84, 4.31, 5.94], [9.27, 7.6, 7.37], [4.59, 5.13, 3.0], [9.79, 3.42, 4.31], [8.01, 8.12, 10.23], [1.73, 2.53, 9.43], [0.08, 5.9, 5.7]], "N": [[1.67, 9.81, 1.57], [5.56, 1.97, 1.8], [3.7, 8.15, 3.08], [4.45, 10.11, 1.07], [8.53, 5.29, 9.8], [9.54, 9.86, 5.02], [6.86, 9.49, 5.18], [7.41, 6.06, 1.68], [10.75, 3.61, 0.09], [0.02, 8.62, 9.8], [7.89, 5.3, 5.78], [8.15, 10.3, 7.69], [4.5, 1.61, 10.47], [7.75, 0.62, 3.09], [3.01, 3.48, 1.1], [2.04, 4.28, 6.99], [5.81, 6.96, 4.86], [2.86, 6.36, 5.05], [0.12, 0.45, 10.55], [6.93, 3.22, 4.02], [0.83, 8.2, 3.86], [0.18, 5.78, 8.83], [0.02, 1.61, 2.31], [3.76, 2.1, 7.81]], "Si": [[7.44, 4.06, 10.5], [4.94, 3.38, 7.69], [0.74, 10.19, 9.33], [4.23, 6.78, 4.05], [9.8, 8.25, 0.27], [7.93, 6.75, 8.83], [9.95, 3.06, 1.62], [5.46, 4.05, 4.24], [0.38, 2.14, 4.05], [0.19, 10.87, 1.4], [5.43, 0.6, 0.65], [1.72, 8.7, 7.15], [5.02, 5.32, 9.16], [2.91, 4.65, 5.54], [1.78, 3.9, 10.75], [2.93, 9.7, 0.33], [8.03, 10.8, 4.72], [7.13, 9.68, 9.43], [7.13, 2.19, 2.54], [8.22, 3.64, 5.31], [5.67, 5.63, 1.46], [7.03, 8.08, 4.14], [4.63, 2.98, 0.65], [1.37, 7.29, 5.29], [3.23, 1.35, 9.36], [3.7, 7.32, 10.41], [1.94, 8.28, 2.5], [1.5, 6.31, 1.2], [7.88, 10.22, 1.85], [9.52, 9.47, 6.86], [4.95, 8.69, 1.93], [0.39, 4.84, 7.31], [7.07, 2.71, 8.55], [2.76, 4.53, 2.49], [0.62, 1.15, 6.46], [7.0, 7.6, 0.88], [8.16, 1.56, 10.38], [10.01, 8.76, 3.69], [9.19, 6.54, 5.73], [3.8, 9.07, 8.66], [10.17, 5.3, 10.33], [7.65, 1.0, 6.75], [9.01, 6.01, 2.46], [10.07, 2.71, 7.53], [10.7, 2.08, 9.79], [2.13, 2.65, 7.6], [6.23, 5.85, 6.27], [6.41, 10.0, 6.83], [0.28, 4.68, 4.3], [0.07, 7.5, 8.41]]}}, "density": {"method": "It's an input.", "g_per_cm3": 2.59}, "pressure": {"method": "The static pressure at that density, in r²SCAN+rVV10 by our DFT code.", "known_error": "It was within 1.5 GPa of VASP's in 19 films. It depends on the quench, and isn't a prediction of a deposited film's stress.", "caution": "Some of these results are doubtful; see the notes after them.", "gpa": -11.9, "notes_on_the_results": {"caution": ["At this density the quenched network is strongly stretched, so the values below aren't those of a film that is free of stress."]}}, "thermal_conductivity": {"method": "Calculated by the harmonic theory of Allen and Feldman, in r²SCAN+rVV10 without spin, by our plane-wave PAW DFT code. That relaxed the cell's atoms again at its volume, to 0.003 eV/Å, and found its force constants by perturbation theory, at 500 eV and the k-point (¼, ¼, ¼). They were interpolated to 4×4×4 wavevectors, with the long-ranged forces of the Born charges. A mode's diffusivity sums its couplings to the others by the heat flux, and we gave that sum's delta function a Gaussian's standard deviation of 1.6 meV, which is four spacings of the lower half of the modes. The modes have Bose–Einstein statistics, and the structure is frozen at every temperature. Anharmonicity, the long free paths of sound waves, any electrons' heat and a film's interfaces are left out.", "known_error": "It failed its check, and can read far too low. For 17 films of silicon nitride, silicon and carbon at room temperature, it gave a median 0.7 of the measured value, and 0.4 to 1.0 for eight in ten. It told them apart no better than one constant does. Hydrogenated silicon came out at a third of the measured value, and a bulk diamond-like carbon at under a tenth. Three carbon films read 0.8 to 1.5 at room temperature, and 0.4 to 0.9 at 100 K.", "cautions": ["Some of these results are doubtful; see the notes after them."], "at_300_k_w_per_m_k": 1.17, "along_x_y_and_z_at_300_k_w_per_m_k": [1.17, 1.14, 1.21], "by_temperature_w_per_m_k": {"100 K": 0.489, "150 K": 0.757, "200 K": 0.947, "250 K": 1.08, "300 K": 1.17, "400 K": 1.29, "500 K": 1.36, "600 K": 1.4}, "notes_on_the_results": {"cautions": ["In this cell, halving or doubling the Gaussian changes the value at 300 K by 10%.", "In this cell, halving or doubling the Gaussian changes the value at 100 K by 22%."]}}, "dielectric_response": {"method": "Perturbation theory in r²SCAN+rVV10 by our DFT code, on a shifted 2×2×2 mesh, with the ions' part from the harmonic modes at Γ. One soft mode can dominate that part in a cell.", "known_error": "These weren't checked against measurements, and defect levels in a quenched cell's gap can inflate them. In 16 cells the electronic constant was a median 7% above that of a method in VASP, and the static one 11%.", "electronic_dielectric_constant": 8.02, "static_dielectric_constant": 15.2, "mean_born_charges_e": {"C": -2.55, "N": -2.98, "Si": 2.55}}, "run_times": ["r²SCAN+rVV10 relaxation, perturbation theory with a field and Allen–Feldman sums in our DFT code (96 atoms): 568 s on 16 vCPUs (AMD EPYC)."]}